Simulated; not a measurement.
{"formula": "TlCrSnCl6", "space_group": "P312", "property": "magnetic ground state among collinear orders", "method": {"name": "r²SCAN+U+rVV10 (U = 1 eV on Cr)", "program": "dft", "known_error": "On oxides and halides with a U in our tests, it told rightly whether a magnet has a net moment or is an antiferromagnet in 158 of 184, missed measured ordered moments by 0.3 μB on average, and gave an order to 10 of 11 that really have none. Its competing phases and elements may have used any of our builds. Put on one zero, their energies agreed within 0.13 meV per atom in nine of ten, but about one magnetic run in fifty ended in another state."}, "notes": ["The moments are spins alone, and a site's is that within a sphere whose radius is about 0.4 of its atom's shortest bond.", "The values with spin–orbit coupling rest on a further run, with no atom moved and the spins started along c. All the others leave it out.", "In our tests on five chlorides and bromides, the gap in r²SCAN with a U was up to 1.5 eV too narrow."], "caution": "Some of these results are doubtful; see the notes after them.", "structure": {"cell": {"a": 6.877, "c": 6.434}, "sites": [["Tl", "1a", 0, 0, 0], ["Cr", "1d", "1/3", "2/3", 0.5], ["Sn", "1f", "2/3", "1/3", 0.5], ["Cl", "6l", 0.0504, 0.3929, 0.2838]], "relaxed_in": "r²SCAN+U+rVV10 (U = 1 eV on Cr)", "starting_structure": "a calculated one from the Alexandria database"}, "values": {"magnetic_order": "antiferromagnetic", "kind_of_order_is_decided_in_this_method": true, "net_moment_μB_per_formula_unit": 0.0, "site_moments_μB": {"Cr": [2.73, -2.73]}, "with_spin_orbit": {"sizes_of_spin_moments_μB": {"Cr": 2.73}}, "without_it_on_the_same_k_points": {"sizes_of_spin_moments_μB": {"Cr": 2.73}}, "list_of_orders": [{"order": "the ground state's order (spins opposed in all of the Cr–Cr pairs at 6.43 Å and 2/3 at 6.88 Å)", "energy_meV_per_magnetic_atom": -2.3}, {"order": "spins opposed in none of the Cr–Cr pairs at 6.43 Å and 2/3 at 6.88 Å", "energy_meV_per_magnetic_atom": -1.5}, {"order": "spins opposed in all of the Cr–Cr pairs at 6.43 Å and none at 6.88 Å", "energy_meV_per_magnetic_atom": -0.2}, {"order": "parallel spins", "energy_meV_per_magnetic_atom": 0}]}, "ground_state": {"method": "r²SCAN+U+rVV10", "program": "dft", "energy_above_hull_meV_per_atom": 74}, "notes_on_the_results": {"notes": ["By their coarse meshes of k-points, the list's energies can be several meV off.", "Spins are opposed in all of the Cr–Cr pairs at 6.43 Å and in 2/3 at 6.88 Å. The spins form alternating (101) layers, 4.4 Å apart. With its spins parallel, the net moment is 3.00 μB per formula unit, which counts the spin outside the spheres too.", "This is the lowest state found from five collinear starts. The list's distances and energies, per Cr, are from rougher runs with fewer k-points, on the structure relaxed from parallel spins. With the full k-points, and relaxed only where that promised a gain, this state lies 2.3 meV per Cr below parallel spins. Relaxing this order promised next to no gain, so its structure is the one to which the parallel start relaxed. The list leaves out the state without moments, which lies at +3044."]}}